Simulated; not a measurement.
{"formula": "CaMgSi2O6", "space_group": "C2/c", "property": "point defect", "of": {"defect": "Mn on Mg's site"}, "method": {"name": "HSE06 supercell at one k-point, with the atoms held where r²SCAN left them after a search in PBEsol, and corrected for its size", "program": "VASP 6.6.1, with our DFT code for the band gap and the permittivities, and pydefect 0.10.1 for the correction", "known_error": "Twelve levels of V to Ni in five semiconductors, none an oxide or halide, lay 0.2 eV too near the valence band on average and up to 0.75."}, "notes": ["Charges from +3 to −1 were calculated, in a supercell of 80 atoms whose images lie 9.8 Å apart. There, at one mean-value k-point, away from Γ, VASP relaxed 29 defect structures with PBEsol, and then, with r²SCAN, the best at each charge that the defect held. A relaxation stops, often at its first step in the second functional, once it is predicted to gain under 4 meV more in the first or 8 meV in the second, and that gain is counted. One that runs out of steps may have up to 50 meV left. The size correction (after Kumagai and Oba) uses a static permittivity of 7.3 to 9.5 by axis.", "VASP then ran HSE06 on four of the defect's structures and on the perfect cell, with the atoms held. Those are the states that were stable in r²SCAN or might become so, with any other spin that lay lowest in PBEsol but that neither of the two could hold, and the hybrid hasn't tested any other charge. The valence-band top is the perfect cell's highest level, moved by r²SCAN's step from its k-point to the true top, and the gap of 7.0 eV is HSE06's by our DFT code.", "Where Mn has a partly filled d or f shell, its levels are less sure, since its structures and spins come from semilocal functionals, and a hybrid too can misplace such a shell.", "Only the nearest neighbours are listed, so longer bonds may be left out.", "The remaining notes are on the crystal's structure and ground state.", "The gap in r²SCAN is typically 20 to 30% too narrow, by our tests."], "caution": "Some of these results are doubtful; see the notes after them.", "values": {"host_band_gap_eV": 7.01, "stable_charges": [2, 1, 0], "transition_levels": [{"charges": "+2/+1", "above_valence_band_eV": 0.9, "below_conduction_band_eV": 6.11}, {"charges": "+1/0", "above_valence_band_eV": 2.52, "below_conduction_band_eV": 4.49}]}, "structure": {"cell": {"a": 9.759, "b": 8.907, "c": 5.26, "beta": 105.98}, "sites": [["Ca", "4e", 0, 0.1993, 0.25], ["Mg", "4e", 0, 0.5913, 0.25], ["Si", "8f", 0.2136, 0.0935, 0.7691], ["O", "8f", 0.1157, 0.4123, 0.1425], ["O", "8f", 0.1382, 0.2505, 0.6798], ["O", "8f", 0.1494, 0.0174, 0.0028]], "relaxed_in": "r²SCAN", "starting_structure": "a measured one from the Crystallography Open Database"}, "ground_state": {"method": "r²SCAN", "program": "our DFT code", "energy_above_hull_meV_per_atom": 0, "magnetic_order": "none"}, "notes_on_the_results": {"notes": ["As the Fermi level rises through the gap, the defect's charge goes from +2 to +1, then 0. (+2/+1) lies 0.90 eV above the valence-band top and 6.11 eV below the conduction-band bottom. (+1/0) lies 2.52 eV above the valence-band top and 4.49 eV below the conduction-band bottom. No negative state was found to be stable in the gap.", "Counting from the valence-band top, the study from r²SCAN's energies, in the same gap, has (+2/+1) at 1.59 eV; (+1/0) at 2.93 eV.", "At a charge of +2, with three unpaired electrons and 96% of the atoms' spin on one Mn, it has 6 O at 1.90 to 1.98 Å, where Mg had 6 O at 2.05 to 2.12 Å. At a charge of +1, with four unpaired electrons and 95% of the atoms' spin on one Mn, it has 6 O at 1.94 to 2.13 Å, where Mg had 6 O at 2.05 to 2.12 Å. At a charge of 0, with five unpaired electrons and 96% of the atoms' spin on one Mn, it has 6 O at 2.11 to 2.20 Å, where Mg had 6 O at 2.05 to 2.12 Å.", "In HSE06 some of the charge is in a band at a charge of +3, so that state is left out.", "HSE06 often makes so wide a gap too narrow, by a few tenths of an eV or, in the widest, by over 2 eV, so levels may lie further from one edge or both than is given, and one just inside the true gap may be missed.", "The remaining notes are on the crystal's structure and ground state.", "Learned potentials relaxed some other structures of this formula and put them higher, and DFT didn't calculate them, so one may still be lower."]}, "run_times": {"this_property": ["Our DFT code, r²SCAN single point (20 atoms, 45 k-points): 6 s on 4 vCPUs (AMD EPYC).", "Our DFT code, HSE06 single point (20 atoms, 30 k-points): 35 s on 16 vCPUs (AMD EPYC).", "Our DFT code, r²SCAN single point with band energies (20 atoms, 90 k-points, bands at 4 k-points): 21 s on 4 vCPUs (AMD EPYC).", "Our DFT code, r²SCAN DFPT Γ-point phonons, permittivity and Born charges with their ground state (20 atoms, 45 k-points, further k-points of its own for the field's response): 82 s on 16 vCPUs (Intel Xeon).", "pydefect, finite-size charge corrections, 32 runs: 2 to 4 s each on 4 vCPUs (AMD EPYC), summing to 86 s.", "Its runs, timed or not, include those on the perfect crystal, and the semilocal search for the defect's structures."]}}